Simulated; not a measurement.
{"formula": "V12CuGe3", "space_group": "Pmmm", "property": "Bader charges", "method": {"name": "r²SCAN, with Bader's analysis of the density", "program": "our DFT code", "known_error": "In our tests on over 100 crystals, our DFT code's and VASP's mean charges of an element differed by 0.01 e in the median, and by about 0.3 e at most, in perchlorates, where our DFT code's match a calculation with all the electrons."}, "notes": ["Sites are numbered by element in the order of the structure's list, and are given only where an element's atoms differ by 0.05 e or more.", "A Bader charge is not an oxidation state: in a salt it's usually smaller, and in an alloy it also counts how the atoms share the space.", "Our own script averages the atoms' charges, and gives any maximum of the density on a bond between two like atoms of a non-metal or metalloid to those atoms.", "Electrons between the atoms, as in an electride, count as an atom's unless the density has a maximum there.", "The remaining notes are on the crystal's structure and ground state.", "r²SCAN can give a metal moments that are too large, or that the real one lacks, and can choose the wrong order."], "caution": "The crystal's structure or ground state is in some doubt; see the notes after the results.", "values": {"mean_charges_e": {"V": 0.46, "Cu": -1.28, "Ge": -1.41}, "charges_of_unlike_sites_e": {"V1": 0.43, "V2": 0.49, "V3": 0.45, "V4": 0.47, "V5": 0.46}, "mean_basin_volumes_Å3": {"V": 11.8, "Cu": 16.0, "Ge": 18.3}}, "structure": {"cell": {"a": 4.746, "b": 4.73, "c": 9.485}, "sites": [["V", "2m", 0, 0.2525, 0], ["V", "2n", 0, 0.2508, 0.5], ["V", "2s", 0.5, 0, 0.1214], ["V", "2s", 0.5, 0, 0.3699], ["V", "4x", 0.2516, 0.5, 0.2513], ["Cu", "1f", 0.5, 0.5, 0], ["Ge", "1h", 0.5, 0.5, 0.5], ["Ge", "2q", 0, 0, 0.2523]], "relaxed_in": "r²SCAN", "starting_structure": "a calculated one from the Alexandria database"}, "ground_state": {"method": "r²SCAN", "program": "our DFT code", "energy_above_hull_meV_per_atom": 24, "magnetic_order": "antiferromagnetic"}, "notes_on_the_results": {"notes": ["The remaining notes are on the crystal's structure and ground state.", "In its magnetic order, a distortion shifts atoms by up to 0.05 Å, which is averaged out in the structure that is given."]}, "run_times": {"this_property": ["Our DFT code, r²SCAN single point with Bader charges (16 atoms, 448 k-points, spin-polarised): 5.4 min on 16 vCPUs (AMD EPYC)."]}}